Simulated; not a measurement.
{"formula": "C24H12F8I2N6O2", "space_group": "P-1", "property": "Bader charges", "method": {"name": "r²SCAN+rVV10, with Bader's analysis of the density", "program": "our DFT code", "known_error": "In our tests on over 100 crystals, our DFT code's and VASP's mean charges of an element differed by 0.01 e in the median, and by about 0.3 e at most, in perchlorates, where our DFT code's match a calculation with all the electrons."}, "notes": ["Sites are numbered by element in the order of the structure's list, and are given only where an element's atoms differ by 0.05 e or more.", "A Bader charge is not an oxidation state: in a salt it's usually smaller, and in an alloy it also counts how the atoms share the space.", "Our own script averages the atoms' charges, and gives any maximum of the density on a bond between two like atoms of a non-metal or metalloid to those atoms.", "The values leave out spin–orbit coupling."], "caution": "The crystal's structure or ground state is in some doubt; see the notes after the results.", "values": {"mean_charges_e": {"C": 0.37, "H": 0.19, "O": -0.77, "N": -0.82, "I": 0.32, "F": -0.68}, "charges_of_unlike_sites_e": {"C1": 0.59, "C2": 0.67, "C3": 0.59, "C4": 0.09, "C5": 0.38, "C6": 0.55, "C7": 0.6, "C8": -0.01, "C9": 0.58, "C10": 0.0, "C11": 0.62, "C12": -0.15, "H1": 0.13, "H2": 0.1, "H3": 0.09, "H4": 0.11, "H5": 0.63, "H6": 0.09, "N1": -1.3, "N2": -0.51, "N3": -0.65}, "mean_basin_volumes_Å3": {"C": 9.5, "H": 5.3, "O": 16.4, "N": 13.7, "I": 42.1, "F": 15.1}}, "structure": {"cell": {"a": 5.617, "b": 10.1, "c": 11.442, "alpha": 77.43, "beta": 77.69, "gamma": 81.62}, "sites": [["C", "2i", 0.0034, 0.0864, 0.2749], ["C", "2i", 0.0432, 0.6181, 0.5884], ["C", "2i", 0.0824, 0.6025, 0.2757], ["C", "2i", 0.1285, 0.4633, 0.3221], ["C", "2i", 0.1336, 0.9962, 0.6269], ["C", "2i", 0.2304, 0.9457, 0.8562], ["C", "2i", 0.2535, 0.6748, 0.1904], ["C", "2i", 0.3295, 0.0531, 0.647], ["C", "2i", 0.361, 0.403, 0.2773], ["C", "2i", 0.3785, 0.0269, 0.7639], ["C", "2i", 0.4685, 0.5247, 0.8093], ["C", "2i", 0.481, 0.613, 0.1443], ["H", "2i", -0.016, 0.7253, 0.5561], ["H", "2i", 0.1584, 0.1306, 0.2877], ["H", "2i", 0.2597, 0.9255, 0.9493], ["H", "2i", 0.4355, 0.1184, 0.5721], ["H", "2i", 0.4513, 0.399, 0.5603], ["H", "2i", 0.474, 0.9295, 0.2155], ["O", "2i", 0.3958, 0.6591, 0.463], ["N", "2i", 0.0441, 0.8895, 0.8369], ["N", "2i", 0.0815, 0.0315, 0.5087], ["N", "2i", 0.2593, 0.5663, 0.5473], ["I", "2i", 0.2641, 0.2747, 0.9882], ["F", "2i", 0.1307, 0.3282, 0.6845], ["F", "2i", 0.1941, 0.8087, 0.1541], ["F", "2i", 0.2524, 0.5913, 0.8474], ["F", "2i", 0.4238, 0.2707, 0.3186]], "relaxed_in": "r²SCAN+rVV10", "starting_structure": "a measured one from the Crystallography Open Database"}, "ground_state": {"method": "r²SCAN+rVV10", "program": "our DFT code", "energy_above_hull_meV_per_atom": 424, "magnetic_order": "none"}, "notes_on_the_results": {"notes": ["The remaining notes are on the crystal's structure and ground state.", "In our tests on crystals of molecules, so narrow a gap in r²SCAN+rVV10 was typically 25 to 40% narrower than HSE06's, which may itself be too narrow."]}, "run_times": {"this_property": ["Our DFT code, r²SCAN+rVV10 single point with Bader charges (54 atoms, 72 k-points): 36 s on 16 vCPUs (AMD EPYC)."]}}